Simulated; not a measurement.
{"molecule": "CuCl(PF3)", "what": "The cross section and rate for the ionisation of chloro(trifluorophosphine)copper by electrons, with its polarisability, in the gas", "formula": "ClCuF3P", "ligands": {"PF3": "trifluorophosphine"}, "about": "Each species is calculated as one molecule in vacuum, in its lowest form found. Molecules are chosen to fill series, and some have never been made.", "series": ["The ions of MCl(PF3), in the gas", "The ions of Cu(PF3)X, in the gas", "The ions of CuClL (L neutral), in the gas"], "method": {"structure": "The lowest form found of the neutral, a singlet, from starts that the learned potential OrbMol-v2 proposed. It was relaxed in ωB97X-D3(BJ), in PySCF.", "cross_section": "The binary-encounter-Bethe (BEB) model of Kim and Rudd (Phys. Rev. A 50, 3954), a formula with no fitted constant, on the binding and kinetic energies of Hartree–Fock orbitals from PySCF 2.15.1. Those are in def2-TZVP. The level with the largest share (90%) of the orbital that ωB97X-D3(BJ)'s ion lacks is moved to ωB97M-V's vertical ionisation energy, as is any that lies above that, and the others keep Hartree–Fock's energies, which are often too deep. The rates depend strongly on those levels, so they're rougher than the peak. It's the total over all the ions that a collision gives, but leaves out excitation followed by autoionisation. Orbitals of like energies are listed together. Atoms beyond Ne have that basis uncontracted, and SBKJC core potentials, after Huo and Kim (Chem. Phys. Lett. 319, 576). Ionisation from those cores is left out.", "on_G₀W₀'s_levels": "The same sum, on ωB97X-D3(BJ)'s orbitals in that basis, with their binding energies from PySCF's G₀W₀ (density-fitted, by analytic continuation), and with no level moved. Each estimates a band of the photoelectron spectrum, without spin–orbit coupling, though beyond about 20 eV a real band often breaks up into satellites. Levels that DFT puts deeper than 40 eV only keep DFT's energies, and are marked so. A level's make-up is Löwdin's, in the free atoms' orbitals.", "dipole_and_polarisability": "ωB97M-V without its VV10 term, in PySCF, with all electrons in x2c-TZVPPall and diffuse functions. The polarisability is the electronic part alone, from the dipole in small static fields."}, "checks_against_measurements": ["On 1 measured peak cross section of a transition metal's compound, BEB on Hartree–Fock's levels is off by 0.30 Å² (2.0%), but that is too few to judge. BEB on G₀W₀'s levels is off by 9.7%.", "The rates, and the cross sections away from the peak, aren't checked.", "On 23 measured first photoelectron bands of transition metals' compounds (mostly closed shells), G₀W₀ is off by a mean of 0.25 eV (2.6%) and at most 0.7 eV, which passes the limit of 5% that was set beforehand. Their deeper levels aren't checked.", "On 16 measured polarisabilities (of hydrides, halides, three metallocenes and OsO4), ωB97M-V is off by a mean of 0.31 Å³ (3.6%), which passes the limit of 6% that was set beforehand, as do its trends. It had no case like this one, so this counts as unchecked."], "vertical_ionisation_energy_eV": {"ωB97M-V": 10.09, "PBE0-D3(BJ)": 9.98, "r²SCAN-D4": 9.93, "B2GP-PLYP-D3(BJ)": 10.18, "CCSD(T)": 10.19}, "Hartree–Fock_orbitals_[binding_eV,kinetic_eV,electrons]": [[10.6, 34.0, 4, "moved to the ionisation energy"], [11.3, 55.1, 2], [13.6, 132.5, 2], [15.2, 247.4, 8], [17.0, 118.1, 2], [19.8, 91.0, 2], [20.3, 88.6, 4], [21.5, 82.1, 4], [22.8, 68.3, 2], [23.3, 75.9, 4], [26.8, 61.8, 2], [27.2, 18.7, 2], [46.4, 104.5, 4], [47.9, 92.5, 2], [93.8, 137.5, 6], [142.5, 72.2, 2], [718.5, 1013.4, 6]], "BEB_cross_section_Å²": {"12 eV": 0.533, "15 eV": 1.5, "20 eV": 3.08, "30 eV": 5.98, "50 eV": 9.16, "70 eV": 10.4, "100 eV": 10.8, "200 eV": 9.68, "500 eV": 6.44, "1000 eV": 4.14}, "its_peak": {"eV": 102, "Å²": 10.8}, "BEB_rate_coefficient_for_Maxwellian_electrons_m³_per_s": {"kT = 2 eV": {"value": 2.5e-16, "with_the_methods'_highest_and_lowest_ionisation_energies": [2.4e-16, 2.8e-16]}, "kT = 3 eV": {"value": 1.9e-15, "with_the_methods'_highest_and_lowest_ionisation_energies": [1.9e-15, 2.1e-15]}, "kT = 5 eV": {"value": 1.2e-14, "with_the_methods'_highest_and_lowest_ionisation_energies": [1.2e-14, 1.3e-14]}, "kT = 10 eV": {"value": 6.3e-14, "with_the_methods'_highest_and_lowest_ionisation_energies": [6.2e-14, 6.4e-14]}}, "on_G₀W₀'s_levels": {"G₀W₀_levels_[binding_eV,kinetic_eV,electrons,make-up]": [[10.1, 52.9, 4, "87% Cl 3p"], [10.5, 111.1, 2, "48% Cl 3p, 34% Cu 3d"], [11.5, 262.3, 4, "100% Cu 3d"], [11.9, 216.4, 4, "86% Cu 3d"], [12.0, 111.9, 2, "37% Cl 3p, 33% Cu 3d"], [15.1, 91.3, 2, "33% F 2p, 24% Cu 3d"], [17.3, 93.2, 2, "100% F 2p"], [17.8, 89.4, 4, "97% F 2p"], [18.9, 82.3, 4, "98% F 2p"], [20.2, 63.0, 2, "72% F 2p, 20% P 3p"], [21.0, 76.8, 4, "83% F 2p"], [23.3, 17.2, 2, "90% Cl 3s"], [24.0, 63.5, 2, "57% F 2p, 24% P 3s"], [39.9, 105.2, 4, "87% F 2s"], [40.2, 90.0, 2, "75% F 2s", "DFT's"], [80.5, 137.3, 6, "100% Cu 3p", "DFT's"], [124.3, 72.0, 2, "99% Cu 3s", "DFT's"], [676.5, 1012.8, 6, "100% F 1s", "DFT's"]], "BEB_cross_section_Å²": {"12 eV": 0.445, "15 eV": 1.5, "20 eV": 3.24, "30 eV": 6.67, "50 eV": 10.3, "70 eV": 11.7, "100 eV": 12.3, "200 eV": 11.2, "500 eV": 7.49, "1000 eV": 4.83}, "its_peak": {"eV": 106, "Å²": 12.3}, "BEB_rate_coefficient_for_Maxwellian_electrons_m³_per_s": {"kT = 2 eV": 2.4e-16, "kT = 3 eV": 1.9e-15, "kT = 5 eV": 1.3e-14, "kT = 10 eV": 6.9e-14}, "agreement": "Its first level, at 10.13 eV, is within 1% of ωB97M-V's vertical ionisation energy without its spin–orbit shift. Its peak is 14% above that on Hartree–Fock's levels, and its rate at kT = 3 eV is within 1% of theirs."}, "in_ωB97M-V": {"dipole_moment_D": 5.17, "mean_polarisability_Å³": 9.33}, "atoms_in_ωB97X-D3(BJ)_Å": "Cu 0.000 0.000 0.000; Cl -1.930 -0.106 0.787; F 3.104 -0.613 -0.027; P 1.969 0.103 -0.802; F 2.205 -0.479 -2.219; F 2.607 1.504 -0.980", "run_times": ["ωB97X-D3(BJ) relaxations of a neutral species, with its vibrations, and its single points in four functionals and with spin–orbit coupling, and its ions at that structure, its Hartree–Fock orbitals and its dipole in small fields, in PySCF (6 atoms): 529 s on 4 vCPUs (AMD EPYC).", "ωB97X-D3(BJ) single points of a neutral and its cation, with the neutral's Hartree–Fock orbitals and G0W0 levels, in PySCF (6 atoms): 121 s on 4 vCPUs (Intel Xeon)."]}